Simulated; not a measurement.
{"formula": "Sr2MnHfO6", "space_group": "C2/m", "property": "infrared spectrum", "method": {"name": "r²SCAN+U (U = 1.7 eV on Mn), from the harmonic vibrations at Γ and the Born charges, with those charges from Berry phases, and with the electronic permittivity in HSE06", "program": "dft", "known_error": "In our tests of r²SCAN on 200 measured infrared and Raman lines of 41 crystals, half of the frequencies were within 1.6% and nine in ten within 7%, soft ones worst, but no intensity was compared with a measurement; none of those tests was on a magnet."}, "notes": ["In our tests HSE06's electronic permittivity was 5% below the measured one in MnO, and 7 to 25% below PBEsol+U's in four oxides.", "By symmetry, the optical modes are 7Ag + 5Bg, seen in Raman spectra alone; and 6Au + 9Bu, seen in infrared spectra alone.", "Only a few kinds of bond are examined in naming a mode's motion, so it may also stretch others.", "The magnetic order has less symmetry than the atoms, and the modes are averaged over its domains, so any splitting that it causes is left out.", "The lines are at their harmonic, transverse frequencies. Stability away from Γ wasn't calculated. Intensities are areas, averaged over directions and for a mole of the formula as it's written. A relative one has the largest as 100, and is null where symmetry forbids the line. Brackets give the direction of the field that is absorbed. Only the main shares of the kinetic energy are given.", "The values leave out spin–orbit coupling.", "The remaining notes are on the crystal's structure and ground state.", "In our tests on oxides, the gap in r²SCAN with a U missed measured ones by 0.5 eV on average, and was about as often too wide as too narrow.", "r²SCAN+U can choose the wrong magnetic order, or give one to a crystal that really has none."], "caution": "Some of these results are doubtful; see the notes after them.", "structure": {"cell": {"a": 9.652, "b": 5.572, "c": 5.593, "beta": 125.35}, "sites": [["Sr", "4i", 0.2505, 0, 0.7516], ["Mn", "2a", 0, 0, 0], ["Hf", "2d", 0, 0.5, 0.5], ["O", "4i", 0.2402, 0, 0.2764], ["O", "8j", 0.0186, 0.2406, 0.7786]], "relaxed_in": "r²SCAN+U (U = 1.7 eV on Mn)", "starting_structure": "a calculated one from the Alexandria database"}, "values": {"infrared_active_lines": 15, "strongest_line_cm-1": 559, "its_intensity_km_per_mol": 1954, "total_intensity_km_per_mol": 13387, "highest_polar_longitudinal_frequency_cm-1": 774, "lines": [{"frequency_cm-1": 39, "symmetry": "Bg", "relative_intensity": null, "raman_active": true, "kinetic_energy": "O 100%"}, {"frequency_cm-1": 46, "symmetry": "Bg", "relative_intensity": null, "raman_active": true, "kinetic_energy": "O 99%"}, {"frequency_cm-1": 121, "symmetry": "Ag", "relative_intensity": null, "raman_active": true, "kinetic_energy": "O 81%, Sr 19%"}, {"frequency_cm-1": 135, "symmetry": "Bg", "relative_intensity": null, "raman_active": true, "kinetic_energy": "Sr 99%"}, {"frequency_cm-1": 136, "symmetry": "Au (∥ b)", "relative_intensity": 15, "raman_active": false, "kinetic_energy": "Sr 65%, Hf 16%"}, {"frequency_cm-1": 137, "symmetry": "Ag", "relative_intensity": null, "raman_active": true, "kinetic_energy": "Sr 99%"}, {"frequency_cm-1": 138, "symmetry": "Bu (⊥ b)", "relative_intensity": 14, "raman_active": false, "kinetic_energy": "Sr 65%, Hf 17%"}, {"frequency_cm-1": 149, "symmetry": "Bu (⊥ b)", "relative_intensity": 9, "raman_active": false, "kinetic_energy": "Sr 65%, Hf 21%"}, {"frequency_cm-1": 150, "symmetry": "Ag", "relative_intensity": null, "raman_active": true, "kinetic_energy": "Sr 80%, O 20%"}, {"frequency_cm-1": 233, "symmetry": "Bu (⊥ b)", "relative_intensity": 73, "raman_active": false, "kinetic_energy": "O 52%, Hf 44%"}, {"frequency_cm-1": 234, "symmetry": "Au (∥ b)", "relative_intensity": 69, "raman_active": false, "kinetic_energy": "O 51%, Hf 45%"}, {"frequency_cm-1": 238, "symmetry": "Bu (⊥ b)", "relative_intensity": 78, "raman_active": false, "kinetic_energy": "O 54%, Hf 40%"}, {"frequency_cm-1": 275, "symmetry": "Au (∥ b)", "relative_intensity": 1, "raman_active": false, "kinetic_energy": "O 99%"}, {"frequency_cm-1": 281, "symmetry": "Au (∥ b)", "relative_intensity": 0, "raman_active": false, "kinetic_energy": "O 100%"}, {"frequency_cm-1": 299, "symmetry": "Bu (⊥ b)", "relative_intensity": 0, "raman_active": false, "kinetic_energy": "O 99%"}, {"frequency_cm-1": 402, "symmetry": "Au (∥ b)", "relative_intensity": 42, "raman_active": false, "kinetic_energy": "Mn 78%, O 19%"}, {"frequency_cm-1": 403, "symmetry": "Bu (⊥ b)", "relative_intensity": 44, "raman_active": false, "kinetic_energy": "Mn 78%, O 19%"}, {"frequency_cm-1": 404, "symmetry": "Bu (⊥ b)", "relative_intensity": 48, "raman_active": false, "kinetic_energy": "Mn 77%, O 20%"}, {"frequency_cm-1": 418, "symmetry": "Bg", "relative_intensity": null, "raman_active": true, "kinetic_energy": "O 99%"}, {"frequency_cm-1": 424, "symmetry": "Ag", "relative_intensity": null, "raman_active": true, "kinetic_energy": "O 100%"}, {"frequency_cm-1": 428, "symmetry": "Ag", "relative_intensity": null, "raman_active": true, "kinetic_energy": "O 100%"}, {"frequency_cm-1": 559, "symmetry": "Au (∥ b)", "relative_intensity": 100, "raman_active": false, "kinetic_energy": "O 97%", "motion": "stretches Mn–O"}, {"frequency_cm-1": 561, "symmetry": "Bu (⊥ b)", "relative_intensity": 97, "raman_active": false, "kinetic_energy": "O 98%", "motion": "stretches Mn–O"}, {"frequency_cm-1": 567, "symmetry": "Bu (⊥ b)", "relative_intensity": 94, "raman_active": false, "kinetic_energy": "O 98%", "motion": "stretches Mn–O"}, {"frequency_cm-1": 610, "symmetry": "Bg", "relative_intensity": null, "raman_active": true, "kinetic_energy": "O 100%", "motion": "stretches Mn–O"}, {"frequency_cm-1": 610, "symmetry": "Ag", "relative_intensity": null, "raman_active": true, "kinetic_energy": "O 100%", "motion": "stretches Mn–O"}, {"frequency_cm-1": 823, "symmetry": "Ag", "relative_intensity": null, "raman_active": true, "kinetic_energy": "O 100%", "motion": "stretches Mn–O"}]}, "ground_state": {"method": "r²SCAN+U", "program": "dft", "energy_above_hull_meV_per_atom": 0, "magnetic_order": "antiferromagnetic"}, "notes_on_the_results": {"notes": ["The second strongest line, at 561 cm⁻¹, is 97% as strong as the strongest, so a small error could make them change places.", "The Born charges, as means over directions and each element's atoms, are 2.52 for Sr, 4.93 for Mn, 6.60 for Hf and −2.76 for O. A line's dipole needn't follow from the mean Born charges, since their principal values run from −4.93 to −1.66 for O.", "The remaining notes are on the crystal's structure and ground state.", "In rougher runs, whose k-points may differ, another magnetic order lies only 0.4 meV per Mn above the one that is given, and has a gap in r²SCAN+U that is about 0.4 eV wider."]}, "run_times": {"this_property": ["r²SCAN+U finite-difference Γ-point phonons with their ground state (20 atoms, 64 k-points, spin-polarised): 14 min on 16 vCPUs (Intel Xeon).", "r²SCAN+U single point with Berry-phase polarisation, 31 runs (20 atoms, 144 k-points, spin-polarised): 38 to 76 s each on 16 vCPUs (Intel Xeon), summing to 30 min.", "HSE06 single point (20 atoms, 24 k-points, spin-polarised): 54 s on 16 vCPUs (AMD EPYC).", "HSE06 DFPT permittivity and Born charges with their ground state (20 atoms, 24 k-points, further k-points of its own for the field's response, spin-polarised): 17 min on 32 vCPUs (Intel Xeon).", "Together these used 21 vCPU-hours."]}}